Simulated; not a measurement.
{"formula": "C24H12B2N4O4", "space_group": "P-1", "property": "refractive index and optical absorption", "method": {"name": "r²SCAN+rVV10 by independent particles, moved to HSE06's gap, without excitons, local fields, phonons or spin–orbit coupling", "program": "dft", "known_error": "In our tests on three crystals of molecules or rare-gas atoms the refractive index was 6 to 9% too high, partly because their relaxed cells are denser than the measured ones."}, "notes": ["Local fields, which are strong in a molecule or a molecular ion, would lower the index most along its bonds, and can halve the birefringence, though they hardly changed a carbonate's.", "The onsets rest on HSE06's gap, which is too narrow in such crystals, and leave out excitons, which lower a real edge and so take back much of that error, or reverse it. In our two tests, that gap lay 0.3 and 0.4 eV above the measured edge of absorption.", "Coordinates of k are in the reciprocal axes of the conventional cell."], "caution": "The crystal's structure or ground state is in some doubt; see the notes after the results.", "structure": {"cell": {"a": 7.057, "b": 8.482, "c": 9.047, "alpha": 68.12, "beta": 83.23, "gamma": 74.91}, "sites": [["C", "2i", 0.0145, 0.047, 0.2958], ["C", "2i", 0.0545, 0.8673, 0.3643], ["C", "2i", 0.0803, 0.3851, 0.8771], ["C", "2i", 0.1709, 0.1232, 0.2879], ["C", "2i", 0.2387, 0.7675, 0.4219], ["C", "2i", 0.2865, 0.3474, 0.8864], ["C", "2i", 0.2987, 0.0343, 0.9743], ["C", "2i", 0.3557, 0.0231, 0.3456], ["C", "2i", 0.3713, 0.4927, 0.8432], ["C", "2i", 0.3939, 0.1748, 0.9408], ["C", "2i", 0.3942, 0.8412, 0.414], ["C", "2i", 0.4, 0.8657, 0.0324], ["H", "2i", 0.1305, 0.8756, 0.7456], ["H", "2i", 0.1491, 0.264, 0.2363], ["H", "2i", 0.1439, 0.066, 0.9503], ["H", "2i", 0.3285, 0.7598, 0.0559], ["H", "2i", 0.4714, 0.089, 0.3359], ["H", "2i", 0.4634, 0.238, 0.54], ["B", "2i", 0.0416, 0.5911, 0.4686], ["O", "2i", 0.0707, 0.2414, 0.6072], ["O", "2i", 0.2324, 0.5945, 0.4881], ["N", "2i", 0.089, 0.5881, 0.1273], ["N", "2i", 0.436, 0.6145, 0.8059]], "relaxed_in": "r²SCAN+rVV10", "starting_structure": "a measured one from the Crystallography Open Database"}, "values": {"refractive_index_at_long_wavelengths": 2.09, "electronic_permittivity": 4.56, "refractive_index_at_589_nm": 2.94, "refractive_index_at_589_nm_by_polarisation": {"at 6° from c": 1.7, "at 15° from a": 2.05, "at 37° from b": 5.02}, "birefringence_at_long_wavelengths": 1.075, "birefringence_at_589_nm": 3.318, "abbe_number": null, "onset_of_direct_absorption_at_1_per_μm_eV": 1.49, "onset_above_band_gap_eV": 0.05, "onset_of_direct_absorption_at_10_per_μm_eV": 2.01, "direct_absorption_at_589_nm_per_μm": 24, "efficiency_of_an_ideal_solar_cell_0.5_μm_thick_by_direct_absorption_percent": 23.8}, "ground_state": {"method": "r²SCAN+rVV10", "program": "dft", "energy_above_hull_meV_per_atom": 396, "magnetic_order": "none"}, "notes_on_the_results": {"notes": ["Every transition is moved up by 0.60 eV, which makes the least direct gap 1.47 eV, as in HSE06. The band gap in HSE06 is 1.44 eV, and without phonons nothing is absorbed between the two.", "The transition across r²SCAN+rVV10's least direct gap, at the zone-boundary point k = (0, 0.5, 0.5), is forbidden or nearly so: its Kane energy 2|p|²/m is under 0.01 eV. The first transition at that point whose mean Kane energy is 1 eV or more lies 0.66 eV higher.", "Some polarisation reaches 1 per μm at 1.47 eV, and each has done so by 1.94 eV. But they don't all reach it at once until 4.36 eV.", "Up to 8 eV, the mean ε₂, smoothed by 0.1 eV, has peaks of 0.95 at 1.6 eV, 11 at 2.2 eV, 3.5 at 4.4 eV and 5.2 at 6.2 eV.", "Light of 589 nm lies above the direct gap, so the index there is the real part of a complex one, which we haven't tested and which can change fast with the wavelength. The mean index doesn't rise from 656 nm to 486, where it is 2.63 and 1.11, so it has no Abbe number.", "The mean indices, the absorption, its onsets and the efficiency are from n and k averaged over the three principal polarisations, whose permittivities are the eigenvalues of the complex tensor. The electronic permittivity is the mean of those eigenvalues in the static limit, and so needn't be the mean index squared. At 589 nm the three polarisations have indices of 1.75, 2.05 and 5.03, and coefficients 4πk/λ of 2.8, 2.7 and 66 per μm. The principal polarisations aren't all linear here, so their indices differ from those of linear ones, which give the birefringence. The onsets that are given for single polarisations are for linear ones, which needn't be these. Where the polarisations differ much, a real film or powder can be far from their mean, depending on its grains' size and orientation.", "Sunlight (AM1.5G) offers 31.2 mA/cm² above the band gap of 1.44 eV, of which a film 500 nm thick on a mirror, with no reflection at its front, absorbs 22.7. With only the radiative loss of a perfect absorber with that gap, a film's efficiency would be 23.8%.", "At photon energies where a polarisation has a negative ε₁ and an ε₂ under 0.05, it reflects light and hardly absorbs it, so its k counts as zero in the absorption, the onsets and the efficiency. That holds for a uniform film, and for these smeared lines, which have no far tails. Lines with tails could absorb much of that light, and so could a film of very fine grains, unless all three ε₁ are negative. Counting that k would raise the efficiency from 23.8 to 28.6%.", "The remaining notes are on the crystal's structure and ground state.", "Its volume ends 6% smaller than in the measured structure from which it began. The calculation leaves out thermal and zero-point expansion.", "In our tests on crystals of molecules, so narrow a gap in r²SCAN+rVV10 was typically 25 to 40% narrower than HSE06's, which may itself be too narrow."]}, "run_times": {"this_property": ["HSE06 single point with band energies (46 atoms, 36 k-points, bands at 9 k-points): 25 s on 32 vCPUs (AMD EPYC).", "r²SCAN+rVV10 single point with independent-particle optics (46 atoms, 75 k-points, 194 bands, k·p interpolation between the k-points): 55 s on 16 vCPUs (AMD EPYC).", "r²SCAN+rVV10 single point with independent-particle optics (46 atoms, 75 k-points, 1 k-point for the optics, 56 empty bands): 38 s on 16 vCPUs (Intel Xeon).", "Together these used 38 vCPU-minutes."]}}